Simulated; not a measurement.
{"formula": "Sr2CdAs2", "space_group": "Cmc2_1", "property": "surface energy and band edges", "of": {"face": "(1 3 0)", "termination": "Sr, with Cd at 0.38 Å beneath it as cut"}, "method": {"name": "r²SCAN+rVV10 on a slab, with HSE06 for the band edges that are marked so", "program": "dft", "known_error": "In our tests on ten faces, ionisation energies were on average 0.4 eV off in HSE06 and 0.8 in r²SCAN, and up to 1.1 and 1.7 too low (MgO), and seven faces' affinities 0.3 and 0.4 eV off on average, and up to 0.9 and 1.2; the surface energy is untested."}, "notes": ["The cut breaks 9.8 Sr–As (3.11 to 3.27 Å) and 2.4 Cd–As (2.69 Å) bonds per nm², besides 2.4 Sr–Cd (3.34 Å) contacts, for the two new faces together.", "The slab is bare and stoichiometric. A learned potential (PET-OMat) chose its cut and starting positions, from which r²SCAN+rVV10 relaxed it, with its middle held. A reconstruction may have been missed."], "caution": "The crystal's structure or ground state is in some doubt; see the notes after the results.", "values": {"surface_energy_J_per_m2": 0.79, "ionisation_energy_eV": 3.22, "electron_affinity_eV": 2.24, "ionisation_energy_hse06_eV": 3.33, "electron_affinity_hse06_eV": 2.08, "gap_at_face_eV": 0.98, "tensile_surface_stress_averaged_over_directions_N_per_m": 0.5, "outer_atoms_move_out_from_slab_middle_A": {"Sr": -0.08}}, "structure": {"cell": {"a": 4.446, "b": 16.887, "c": 7.595}, "sites": [["Sr", "4a", 0, 0.0344, 0], ["Sr", "4a", 0, 0.203, 0.3416], ["Cd", "4a", 0, 0.4044, 0.1565], ["As", "4a", 0, 0.1752, 0.7485], ["As", "4a", 0, 0.437, 0.7938]], "relaxed_in": "r²SCAN+rVV10", "starting_structure": "a measured one from the Crystallography Open Database", "slab": {"atoms": 50, "thickness_A": 17.4, "surface_cell": {"a": 7.59, "b": 10.76, "gamma": 90.0}}}, "ground_state": {"method": "r²SCAN+rVV10", "program": "dft", "energy_above_hull_meV_per_atom": 0, "magnetic_order": "none"}, "notes_on_the_results": {"notes": ["The remaining notes are on the crystal's structure and ground state.", "At its size, the gap in r²SCAN+rVV10 is typically 20 to 40% too narrow, by our tests, and can be under half the real one."]}, "run_times": {"this_property": ["The learned potential PET-OMat, first guess at the structure, which DFT may not use (10 atoms): 10 s on 4 vCPUs (AMD EPYC).", "The learned potential PET-OMat, screening and relaxations of candidate slabs, 4 runs (at most 128 atoms): from 28 s (1 face) to 4.8 min (13 faces) on 16 vCPUs, summing to 6.6 min.", "r²SCAN+rVV10 relaxation in a fixed cell (30 atoms, 9 k-points, cell with vacuum, 6 steps): 96 s on 4 vCPUs (AMD EPYC 9R45).", "r²SCAN+rVV10 single point, 4 runs: from 17 s (10 atoms, 112 k-points) to 1.9 min (30 atoms, 12 k-points, cell with vacuum) on 4 vCPUs, summing to 4.3 min.", "r²SCAN+rVV10 relaxation in a fixed cell, 5 runs (cell with vacuum): from 34 s (20 atoms, 15 k-points, 5 steps) to 2.3 min (80 atoms, 6 k-points, 5 steps) on 16 vCPUs, summing to 5.8 min.", "r²SCAN+rVV10 single point, 14 runs: from 14 s (30 atoms, 6 k-points, cell with vacuum) to 9.4 min (60 atoms, 49 k-points, cell with vacuum) on 16 vCPUs, summing to 27 min.", "r²SCAN+rVV10 single point, 2 runs: 40 s (10 atoms, 140 k-points) and 53 s (20 atoms, 12 k-points, cell with vacuum) on 4 vCPUs (Intel Xeon).", "r²SCAN+rVV10 single point with band energies, 3 runs (cell with vacuum): from 1.9 min (30 atoms, 28 k-points, bands at 26 k-points) to 4.7 min (80 atoms, 8 k-points, bands at 14 k-points) on 16 vCPUs (Intel Xeon), summing to 8.7 min.", "r²SCAN+rVV10 single point with band energies, 2 runs (10 atoms, bands at 1 k-point): 20 s (48 k-points) and 27 s (80 k-points) on 4 vCPUs (Intel Xeon).", "HSE06 single point (10 atoms, 48 k-points): 22 s on 16 vCPUs (AMD EPYC).", "HSE06 single point, 3 runs (cell with vacuum): from 83 s (20 atoms, 12 k-points) to 5.1 min (50 atoms, 3 k-points) on 16 vCPUs (Intel Xeon), summing to 10 min.", "Together these used 16 vCPU-hours.", "These runs were for 5 cuts of its faces together."]}}